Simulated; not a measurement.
{"formula": "GaCrRuO6", "space_group": "P4_2nm", "property": "band gap", "method": {"name": "HSE06, without phonons or spin–orbit coupling", "program": "dft", "known_error": "In our tests on 44 magnetic insulators of 3d metals, HSE06 missed the measured gap, mostly an edge of absorption, by 0.7 eV on average, and was usually too wide."}, "notes": ["Whether the gap is direct is judged in the zone of the magnetic cell, which is twice as large as the crystal's primitive cell and folds its bands.", "An atomic sphere holds only a third to three quarters of a 4d or 5d ion's spin.", "The remaining notes are on the crystal's structure and ground state.", "r²SCAN+U can choose the wrong magnetic order, or give one to a crystal that really has none."], "caution": "Some of these results are doubtful; see the notes after them.", "structure": {"cell": {"a": 4.501, "c": 8.895}, "sites": [["Ga", "2a", 0, 0, 0], ["Cr", "2a", 0, 0, 0.3296], ["Ru", "2a", 0, 0, 0.6643], ["O", "4c", 0.1936, 0.1936, 0.4983], ["O", "4c", 0.2014, 0.2014, 0.8298], ["O", "4c", 0.1962, 0.1962, 0.1686]], "relaxed_in": "r²SCAN+U (U = 1 eV on Cr)", "starting_structure": "a calculated one from the Alexandria database"}, "values": {"band_gap_eV": 1.89, "gap_type": "indirect, but nearly direct", "least_direct_gap_eV": 1.9, "sizes_of_the_largest_moments_within_atomic_spheres_μB": {"Cr": 1.74, "Ru": 1.6, "O": 0.13}}, "ground_state": {"method": "r²SCAN+U", "program": "dft", "energy_above_hull_meV_per_atom": 26, "band_gap_eV": 0.44, "magnetic_order": "antiferromagnetic"}, "notes_on_the_results": {"notes": ["HSE06 can hold up moments and open a false gap in a compound of a 4d or 5d metal that is really a metal, as many ruthenates and molybdates are.", "The remaining notes are on the crystal's structure and ground state.", "The ground state leaves out spin–orbit coupling, which is strong on Ru, and can change or remove the moments, and with them the order and any gap."]}, "run_times": {"this_property": ["HSE06 single point with band energies (36 atoms, 32 k-points, bands at 5 k-points, spin-polarised): 86 s on 32 vCPUs (AMD EPYC)."]}}